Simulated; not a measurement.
{"formula": "C19H15NO2", "space_group": "P-1", "property": "orbital make-up of the electronic states", "method": {"name": "r²SCAN+rVV10, with Löwdin's projections of the states", "program": "our DFT code", "known_error": "In our tests on 61 crystals, our DFT code and VASP agreed within 0.05 eV on a centre and 1 point on a share nine times in ten, but another choice of orbitals often changes a share by 10 to 60% of itself, and typically moves a centre by 0.1 eV, or by 0.3 for an early metal's d and 0.7 for a metal's p."}, "notes": ["Our DFT code projects the states on free atoms' orbitals, made orthogonal by Löwdin's method, and our own script averages over energy, so counts and shares are approximate.", "A shell's centre is the mean energy of the middle 80% of its filled states, over all its element's atoms, and its marks are the means around their 10% and 90% points. Its count includes its share of the bonds, so a formally empty shell has one too.", "Energies are from the valence-band top, and states are counted down to −12 eV. A shell may have gaps between its marks, so its centre is a mean and needn't be a level. Weight in a distant band can pull a mark far out, and the centre too.", "The shares of the highest filled and the lowest empty state are means over any states that are degenerate with them. Those within 0.3 eV can differ, since a flatter band nearby can outweigh that state.", "The rest of the states lies in shells that aren't named, such as most elements' outer s, or in no orbital, as between the atoms.", "The remaining notes are on the crystal's structure and ground state.", "In a crystal of molecules, the gap in r²SCAN+rVV10 was typically 35 to 45% narrower than by G₀W₀ in our tests."], "caution": "Some of these results are doubtful; see the notes after them.", "structure": {"cell": {"a": 8.922, "b": 9.222, "c": 9.431, "alpha": 85.24, "beta": 80.4, "gamma": 63.84}, "sites": [["C", "2i", 0.0348, 0.3882, 0.2225], ["C", "2i", 0.0734, 0.9057, 0.6788], ["C", "2i", 0.0823, 0.456, 0.3241], ["C", "2i", 0.1404, 0.8336, 0.8139], ["C", "2i", 0.1619, 0.273, 0.1283], ["C", "2i", 0.1767, 0.9271, 0.9007], ["C", "2i", 0.1784, 0.672, 0.8556], ["C", "2i", 0.2513, 0.4069, 0.3333], ["C", "2i", 0.2542, 0.8628, 0.0213], ["C", "2i", 0.2541, 0.2791, 0.7347], ["C", "2i", 0.2595, 0.6078, 0.9757], ["C", "2i", 0.269, 0.4245, 0.7284], ["C", "2i", 0.2982, 0.7012, 0.0574], ["C", "2i", 0.3307, 0.2241, 0.139], ["C", "2i", 0.3772, 0.2902, 0.2415], ["C", "2i", 0.3899, 0.1389, 0.6803], ["C", "2i", 0.4224, 0.4251, 0.6663], ["C", "2i", 0.4417, 0.7163, 0.3862], ["C", "2i", 0.4566, 0.8607, 0.3795], ["H", "2i", -0.0133, 0.5463, 0.3968], ["H", "2i", 0.0006, 0.9001, 0.4345], ["H", "2i", 0.1281, 0.2222, 0.0463], ["H", "2i", 0.1423, 0.0522, 0.8706], ["H", "2i", 0.1355, 0.2771, 0.7813], ["H", "2i", 0.2795, 0.9374, 0.088], ["H", "2i", 0.2883, 0.4835, 1.0063], ["H", "2i", 0.2841, 0.4593, 0.4152], ["H", "2i", 0.3592, 0.6486, 0.1513], ["H", "2i", 0.3237, 0.7129, 0.4332], ["H", "2i", 0.3763, 0.0274, 0.6858], ["H", "2i", 0.3508, 0.972, 0.4194], ["H", "2i", 0.4268, 0.1353, 0.0643], ["H", "2i", 0.4346, 0.5374, 0.6595], ["H", "2i", 0.5092, 0.2525, 0.2487], ["O", "2i", 0.0356, 0.0611, 0.663], ["O", "2i", 0.0592, 0.8277, 0.586], ["N", "2i", 0.1353, 0.5695, 0.7839]], "relaxed_in": "r²SCAN+rVV10", "starting_structure": "a measured one from the Crystallography Open Database"}, "values": {"filled_shells": {"C 2p": {"electrons_per_atom": 2.8, "centre_eV": -5.42, "lower_mark_eV": -10.0, "upper_mark_eV": -1.8}, "H 1s": {"electrons_per_atom": 0.7, "centre_eV": -6.53, "lower_mark_eV": -10.5, "upper_mark_eV": -3.9}, "O 2p": {"electrons_per_atom": 4.5, "centre_eV": -5.21, "lower_mark_eV": -9.1, "upper_mark_eV": -2.4}, "N 2p": {"electrons_per_atom": 3.4, "centre_eV": -6.02, "lower_mark_eV": -11.3, "upper_mark_eV": -0.1}}, "shares_within_0.3_eV_of_the_valence_band_top_percent": {"C 2p": 67, "N 2p": 30, "O 2p": 1, "the rest": 2}, "shares_within_0.3_eV_of_the_conduction_band_bottom_percent": {"C 2p": 79, "O 2p": 16, "the rest": 4}, "shares_of_the_highest_filled_state_percent": {"C 2p": 69, "N 2p": 28, "O 2p": 1, "the rest": 2}, "shares_of_the_lowest_empty_state_percent": {"C 2p": 78, "O 2p": 15, "H 1s": 1, "the rest": 6}}, "ground_state": {"method": "r²SCAN+rVV10", "program": "our DFT code", "energy_above_hull_meV_per_atom": 185, "magnetic_order": "none"}, "notes_on_the_results": {"notes": ["What a shell has below the lowest energy that is counted, as in the 2s bands of N, O and F, is left out, so its count can be short. That limit may run through a band here, so the marks and centres of C 2p, H 1s and N 2p may depend on it.", "The remaining notes are on the crystal's structure and ground state.", "Its volume ends 8% smaller than in the measured structure from which it began. The calculation leaves out thermal and zero-point expansion."]}, "run_times": {"this_property": ["Our DFT code, r²SCAN+rVV10 single point with density of states (74 atoms, 36 k-points, 294-point k-mesh for the density of states): 4.6 min on 16 vCPUs (Intel Xeon)."]}}